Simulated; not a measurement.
{"formula": "TlLa(CO3)2", "space_group": "C2/c", "property": "orbital make-up of the electronic states", "method": {"name": "r²SCAN, with Löwdin's projections of the states", "program": "our DFT code", "known_error": "In our tests on 61 crystals, our DFT code and VASP agreed within 0.05 eV on a centre and 1 point on a share nine times in ten, but another choice of orbitals often changes a share by 10 to 60% of itself, and typically moves a centre by 0.1 eV, or by 0.3 for an early metal's d and 0.7 for a metal's p."}, "notes": ["Our DFT code projects the states on free atoms' orbitals, made orthogonal by Löwdin's method, and our own script averages over energy, so counts and shares are approximate.", "A shell's centre is the mean energy of the middle 80% of its filled states, over all its element's atoms, and its marks are the means around their 10% and 90% points. Its count includes its share of the bonds, so a formally empty shell has one too.", "What a shell has below the lowest energy that is counted, as in the 2s bands of N, O and F, is left out, so its count can be short.", "Energies are from the valence-band top, and states are counted down to −12 eV, or −17 for Tl 6s. A shell may have gaps between its marks, so its centre is a mean and needn't be a level. Weight in a distant band can pull a mark far out, and the centre too.", "The shares of the highest filled and the lowest empty state are means over any states that are degenerate with them. Those within 0.3 eV can differ, since a flatter band nearby can outweigh that state.", "The rest of the states lies in shells that aren't named, such as most elements' outer s, or in no orbital, as between the atoms. Most metals' empty p shells aren't projected on, so their neighbours' counts and shares take in part of that weight.", "The d shell of La is wide enough to take in part of the neighbours' states, so its weight in the filled states can be too high.", "The f shell of La is empty in the free atom, so its count is mixed in from other states, and its weight in the filled states depends much on the projection.", "r²SCAN puts the empty f levels of La too low, so their share of the lowest empty states can be too high.", "These states are calculated without spin–orbit coupling, which would split Tl 6p.", "The remaining notes are on the crystal's structure and ground state.", "The gap in r²SCAN is typically 20 to 30% too narrow, by our tests.", "With spin–orbit coupling a gap in r²SCAN is usually too narrow, so it needn't be nearer the real one than the gap without."], "structure": {"cell": {"a": 9.034, "b": 9.838, "c": 7.263, "beta": 112.28}, "sites": [["Tl", "4e", 0, 0.1188, 0.25], ["La", "4e", 0, 0.6073, 0.25], ["C", "8f", 0.2325, 0.385, 0.2644], ["O", "8f", 0.093, 0.3864, 0.1185], ["O", "8f", 0.171, 0.213, 0.7148], ["O", "8f", 0.2338, 0.0146, 0.6134]], "relaxed_in": "r²SCAN", "starting_structure": "a calculated one from the Alexandria database"}, "values": {"filled_shells": {"Tl 6s": {"electrons_per_atom": 1.9, "centre_eV": -2.38, "lower_mark_eV": -4.3, "upper_mark_eV": -0.3}, "Tl 6p": {"electrons_per_atom": 0.4, "centre_eV": -2.97, "lower_mark_eV": -6.8, "upper_mark_eV": -1.2}, "La 5d": {"electrons_per_atom": 1.1, "centre_eV": -3.88, "lower_mark_eV": -7.4, "upper_mark_eV": -0.8}, "La 4f": {"electrons_per_atom": 0.2, "centre_eV": -2.33, "lower_mark_eV": -6.5, "upper_mark_eV": -0.4}, "C 2p": {"electrons_per_atom": 1.4, "centre_eV": -5.87, "lower_mark_eV": -6.4, "upper_mark_eV": -5.3}, "O 2p": {"electrons_per_atom": 4.7, "centre_eV": -2.98, "lower_mark_eV": -6.8, "upper_mark_eV": -0.5}}, "shares_within_0.3_eV_of_the_valence_band_top_percent": {"O 2p": 84, "Tl 6s": 11, "La 5d": 1, "La 4f": 1, "the rest": 2}, "shares_within_0.3_eV_of_the_conduction_band_bottom_percent": {"La 4f": 74, "Tl 6p": 9, "La 5d": 6, "C 2p": 5, "O 2p": 3, "the rest": 2}, "shares_of_the_highest_filled_state_percent": {"O 2p": 86, "Tl 6s": 10, "La 5d": 1, "the rest": 2}, "shares_of_the_lowest_empty_state_percent": {"Tl 6p": 66, "La 4f": 9, "La 5d": 4, "O 2p": 2, "C 2p": 2, "Tl 6s": 1, "the rest": 17}}, "ground_state": {"method": "r²SCAN", "program": "our DFT code", "energy_above_hull_meV_per_atom": 3, "magnetic_order": "none"}, "run_times": {"this_property": ["Our DFT code, r²SCAN single point with density of states (20 atoms, 4×4×4 k-mesh, 9×9×9 k-mesh for the density of states): 66 s on 16 vCPUs (Intel Xeon)."]}}